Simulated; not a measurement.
{"formula": "SrPdCuSbAs", "space_group": "P4/nmm", "property": "plasma frequency and Fermi velocity", "method": {"name": "r²SCAN", "program": "The DFT code and BoltzTraP2 26.3.1", "known_error": "In our tests on 28 metals, its plasma frequencies missed the measured ones by 13% in the median and were mostly too high, most of all in the magnets Fe and FeSn, at 1.7 and 2.6 times the measured."}, "notes": ["BoltzTraP2 interpolated the bands from 654 irreducible k-points. The sums over the Fermi surface are at 300 K, without spin–orbit coupling. The plasma frequency is Drude's, unscreened. All electrons are taken to have one mean free path λ, which isn't calculated. Correlations that make electrons heavier are left out."], "structure": {"origin_choice": 2, "cell": {"a": 4.515, "c": 10.458}, "sites": [["Sr", "2c", 0.25, 0.25, 0.262], ["Pd", "2c", 0.25, 0.25, 0.6097], ["Cu", "2a", 0.75, 0.25, 0], ["Sb", "2c", 0.25, 0.25, 0.8659], ["As", "2b", 0.75, 0.25, 0.5]], "relaxed_in": "r²SCAN", "starting_structure": "a calculated one from the Open Quantum Materials Database"}, "values": {"plasma_frequency_eV": 3.94, "rms_fermi_velocity_1e5_m_per_s": 6.89, "resistivity_times_mean_free_path_1e-16_ohm_m2": 22.5, "lowest_plasma_frequency_eV": 2.54, "highest_plasma_frequency_eV": 4.48, "resistivity_times_mean_free_path_along_best_axis_1e-16_ohm_m2": 17.4, "resistivity_times_mean_free_path_along_worst_axis_1e-16_ohm_m2": 54.1}, "ground_state": {"method": "r²SCAN", "program": "dft", "energy_above_hull_meV_per_atom": 45, "magnetic_order": "none"}, "notes_on_the_results": {"notes": ["The plasma frequency is 4.48 eV in the ab plane and 2.54 along c, with a root mean square of 3.94. On their own k-mesh, these sums have 0.27 states per eV and atom at the Fermi level.", "The resistivity times λ is 17.4 × 10⁻¹⁶ Ω m² in the ab plane and 54.1 along c, with a harmonic mean of 22.5."]}, "run_times": {"this_property": ["r²SCAN single point with band energies (10 atoms, 216 k-points, bands at 50 k-points): 40 s on 4 vCPUs (Intel Xeon).", "r²SCAN single point with band energies, 6 runs (10 atoms, 216 k-points): from 12 s (bands at 105 k-points) to 42 s (bands at 320 k-points) on 16 vCPUs, summing to 2.2 min.", "BoltzTraP2, band interpolation and Boltzmann transport, 4 runs (10 atoms): from 4 s (6 bands, 50 irreducible k-points) to 8 s (6 bands, 654 irreducible k-points) on 4 vCPUs (AMD EPYC), summing to 22 s.", "Together these used 40 vCPU-minutes."]}}